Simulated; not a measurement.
{"formula": "C8H10BLiO10", "space_group": "P-1", "property": "relaxed structure and formation energy", "method": {"name": "r²SCAN+rVV10", "program": "dft", "known_error": "On molecular and organic crystals with hydrogen in our tests, none with a Hubbard U, it put 14 formation energies 0.1 eV per atom below their measured enthalpies, and made volumes 5% too small, on average. Its competing phases and elements may have used any of our builds. Put on one zero, their energies agreed within 0.13 meV per atom in nine of ten, but about one magnetic run in fifty ended in another state."}, "notes": ["The hull is built from a list of measured and predicted phases of these elements, in the same method. Most of those were relaxed by a learned potential and then loosely by DFT, which in a few left the potential's cell as it was.", "The formation energy leaves out zero-point energy, which matters with so much hydrogen.", "An organic compound can lie far above the hull and still keep, since its bonds change only over high barriers.", "The groups are judged by their atoms' distances, and leave out bonds to metals.", "A label such as H1 counts that element's sites, in the structure's order.", "Our list of phases has no other structure of this formula, so none was compared.", "The gap in r²SCAN+rVV10 is typically 20 to 30% too narrow, by our tests."], "structure": {"cell": {"a": 8.617, "b": 8.596, "c": 9.04, "alpha": 112.15, "beta": 96.6, "gamma": 107.04}, "sites": [["Li", "2i", 0.0041, 0.0335, 0.3331], ["H", "2i", 0.069, 0.4019, 0.3297], ["H", "2i", 0.0846, 0.6426, 0.847], ["H", "2i", 0.1418, 0.6209, 0.6582], ["H", "2i", 0.1396, 0.3902, 0.9667], ["H", "2i", 0.1674, 0.3924, 0.7739], ["H", "2i", 0.22, 0.1765, 0.0373], ["H", "2i", 0.3198, 0.9247, 0.9579], ["H", "2i", 0.3447, 0.4688, 0.9409], ["H", "2i", 0.3435, 0.9361, 0.7681], ["H", "2i", 0.4198, 0.2428, 0.9948], ["B", "2i", 0.396, 0.7258, 0.3541], ["C", "2i", 0.0626, 0.6679, 0.7376], ["C", "2i", 0.1856, 0.8314, 0.4015], ["C", "2i", 0.2166, 0.3706, 0.8777], ["C", "2i", 0.2348, 0.8467, 0.2493], ["C", "2i", 0.2728, 0.9606, 0.8624], ["C", "2i", 0.2877, 0.1539, 0.9403], ["C", "2i", 0.3579, 0.2865, 0.5386], ["C", "2i", 0.4821, 0.4784, 0.6542], ["O", "2i", 0.0795, 0.8829, 0.4576], ["O", "2i", 0.0987, 0.8552, 0.7882], ["O", "2i", 0.1678, 0.9037, 0.1682], ["O", "2i", 0.2152, 0.192, 0.8134], ["O", "2i", 0.2188, 0.2493, 0.4607], ["O", "2i", 0.2744, 0.7554, 0.4556], ["O", "2i", 0.3581, 0.7856, 0.2256], ["O", "2i", 0.3797, 0.5365, 0.2817], ["O", "2i", 0.4315, 0.172, 0.5408], ["O", "2i", 0.4579, 0.6159, 0.6796]], "relaxed_in": "r²SCAN+rVV10", "before_relaxation": {"source": "a measured one from the Crystallography Open Database", "space_group": "P-1", "cell": {"a": 8.669, "b": 8.852, "c": 9.333, "alpha": 114.16, "beta": 94.76, "gamma": 106.41}, "sites": [["Li", "2i", 0.0092, 0.0327, 0.335], ["H", "2i", 0.0596, 0.3848, 0.3259], ["H", "2i", 0.0806, 0.6551, 0.8241], ["H", "2i", 0.1243, 0.6343, 0.6584], ["H", "2i", 0.1326, 0.3849, 0.9588], ["H", "2i", 0.1604, 0.3882, 0.7965], ["H", "2i", 0.2022, 0.1723, 0.0206], ["H", "2i", 0.2981, 0.9322, 0.9414], ["H", "2i", 0.3164, 0.4499, 0.9335], ["H", "2i", 0.3247, 0.9436, 0.7803], ["H", "2i", 0.385, 0.2268, 0.9867], ["B", "2i", 0.4019, 0.7274, 0.3591], ["C", "2i", 0.0562, 0.6757, 0.7314], ["C", "2i", 0.1922, 0.8353, 0.4039], ["C", "2i", 0.2034, 0.3676, 0.8825], ["C", "2i", 0.2482, 0.8464, 0.2563], ["C", "2i", 0.2581, 0.964, 0.8597], ["C", "2i", 0.269, 0.1532, 0.9388], ["C", "2i", 0.356, 0.2858, 0.539], ["C", "2i", 0.4771, 0.4742, 0.6522], ["O", "2i", 0.0844, 0.8869, 0.457], ["O", "2i", 0.0876, 0.8596, 0.7845], ["O", "2i", 0.1862, 0.9008, 0.177], ["O", "2i", 0.2001, 0.1903, 0.8169], ["O", "2i", 0.2195, 0.2496, 0.4659], ["O", "2i", 0.2779, 0.7614, 0.4576], ["O", "2i", 0.3706, 0.7835, 0.2341], ["O", "2i", 0.3865, 0.5414, 0.2883], ["O", "2i", 0.4298, 0.1729, 0.538], ["O", "2i", 0.452, 0.6088, 0.6802]]}}, "values": {"formation_energy_eV_per_atom": -0.893, "energy_above_hull_meV_per_atom": 208, "cohesive_energy_eV_per_atom": 4.94, "band_gap_eV": 3.23, "gap_is_direct": false, "least_direct_gap_eV": 3.25, "density_g_per_cm3": 1.64, "volume_Å3_per_atom": 9.56, "magnetic_order": "none", "covalent_groups_of_non_metals_per_formula_unit": {"C4H10O2": 1, "C4BO8": 1}, "dimensions_of_bonding": 1, "is_polar": false, "nearest_neighbours_Å": {"H–C": 1.09, "C–O": 1.2, "B–O": 1.46, "Li–O": 1.99}, "neighbours": {"Li": "6 O at 1.99 to 2.37 Å [LiO₆ octahedron, uneven bonds, angles 78 to 106°]", "H1, H2, H3, H4, H5, H6, H7, H8, H9 and H10": "1 C at 1.09 to 1.10 Å", "B": "4 O at 1.46 to 1.49 Å", "C1 and C3": "3 H at 1.09 to 1.10 Å and 1 O at 1.42 Å", "C2, C4, C7 and C8": "2 O at 1.20 to 1.33 Å (127 to 128° apart) and 1 C at 1.53 to 1.54 Å", "C5 and C6": "2 H at 1.09 to 1.10 Å (109° apart), 1 O at 1.43 Å and 1 C at 1.50 Å (O–C–C 107 to 108°)", "O1": "1 C at 1.21 Å and 2 Li at 2.05 and 2.19 Å", "O2 and O4": "2 C at 1.42 to 1.43 Å (111 to 113° apart) and 1 Li at 1.99 to 2.10 Å", "O3": "1 C at 1.20 Å and 1 Li at 2.37 Å", "O5": "1 C at 1.20 Å and 1 Li at 2.02 Å", "O6, O7, O8 and O9": "1 C at 1.30 to 1.33 Å and 1 B at 1.46 to 1.49 Å (C–O–B 109 to 110°)", "O10": "1 C at 1.20 Å"}, "shortest_distances_of_other_pairs_Å": {"Li–Li": 3.28}, "lowest_mixture_of_other_formulas": [{"formula": "H2O", "space_group": "R-3", "share_of_atoms": 0.3, "formation_energy_eV_per_atom": -1.067, "structure_is_from": "the Materials Project"}, {"formula": "H3BO3", "space_group": "P3_2", "share_of_atoms": 0.233, "formation_energy_eV_per_atom": -1.633, "structure_is_from": "the Materials Project"}, {"formula": "C", "share_of_atoms": 0.217}, {"formula": "LiHCO3", "space_group": "P-1", "share_of_atoms": 0.2, "formation_energy_eV_per_atom": -1.654, "structure_is_by_analogy": true}, {"formula": "CO2", "space_group": "Pa-3", "share_of_atoms": 0.05, "formation_energy_eV_per_atom": -1.384, "structure_is_from": "the Materials Project"}], "energy_above_that_mixture_meV_per_atom": 208}, "measured": ["Measured at 110 K: a = 8.669 Å, b = 8.852 Å, c = 9.333 Å, α = 114.16°, β = 94.76° and γ = 106.41° (Zavalij et al., Acta Crystallographica B, 2004; COD 2102673). The relaxed volume is 6.1% smaller. In the measured cell, the relaxed fractional coordinates put every atom but H within 0.19 Å of its measured place, and every H within 0.29 Å. A measured place of H is often rough, above all where it was found with X-rays, which hardly see H and put it too near the atom that it is bonded to."], "notes_on_the_results": {"notes": ["DFT reaches this structure both by itself and after a learned potential has taken the relaxation's first steps. No distortion of lower symmetry was looked for, except any that an order of spins or orbitals brings, so the crystal may be unstable against one.", "Its volume ends 6% smaller than in the measured structure from which it began. The calculation leaves out thermal and zero-point expansion.", "Through its 6 O, Li shares an edge with 1 Li. Through its 4 O, B shares no corner. That count leaves out C.", "The strongest bonds, judged by their lengths, form chains, and the shortest contact between those is H–H at 2.35 Å. Between atoms other than H it is C–O at 2.88 Å.", "The formation energy is relative to bcc Li, H₂ molecules, α-rhombohedral B, graphite and O₂ molecules.", "No moments survive from a start with parallel spins.", "The band gap is indirect, from the zone-boundary point k = (0.5, −0.5, 0.5) to the zone-boundary point k = (0.5, 0, −0.5). The least direct gap lies at a point near k = (0.33, 0.5, −0.29). Here k is in the reciprocal axes of the conventional cell."]}, "run_times": {"relaxation_and_ground_state": ["The learned potential PET-MAD, first guess at the structure, which DFT may not use (60 atoms): 50 s on 4 vCPUs (AMD EPYC).", "r²SCAN+rVV10 single point, 2 runs (60 atoms, 3×3×3 k-mesh, spin-polarised): 26 to 41 s each on 16 vCPUs (AMD EPYC).", "r²SCAN+rVV10 relaxation, 4 runs (60 atoms): from 16 s (18 k-points, 6 steps) to 59 s (3×3×3 k-mesh, 14 steps) on 16 vCPUs (AMD EPYC), summing to 2.3 min.", "r²SCAN+rVV10 single point with band energies, 2 runs (60 atoms, 3×3×3 k-mesh): 21 s (bands at 53 k-points) and 31 s (bands at 77 k-points) on 16 vCPUs (AMD EPYC).", "Together these used 71 vCPU-minutes."]}}